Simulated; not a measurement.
{"formula": "Ac3O4At", "space_group": "P4/mmm", "property": "refractive index and optical absorption", "method": {"name": "r²SCAN with spin–orbit coupling, by independent particles, with the shift that would give HSE06's gap without the coupling, and without excitons, local fields or phonons", "program": "dft", "known_error": "In our tests it missed 15 measured gaps of compounds of Tl, Pb or Bi by 0.4 eV on average, mostly too low, and eight refractive indices were 4% too high."}, "notes": ["Each transition is smeared by 0.1 eV, which limits how well an onset is placed.", "The remaining notes are on the crystal's structure and ground state.", "Nearly all the compounds of At from which the hull is built are copies of like elements' compounds, so a missing competing phase is likelier than usual.", "Spin–orbit coupling, left out unless a result names it, is strong in At. In our r²SCAN tests it raised four astatides' formation energies by 0.2 eV per At atom, lowered KAtF₄'s by as much, and narrowed the astatides' gaps by up to 0.9 eV.", "The gap in r²SCAN is typically 20 to 30% too narrow, by our tests.", "With spin–orbit coupling a gap in r²SCAN is usually too narrow, so it needn't be nearer the real one than the gap without."], "structure": {"cell": {"a": 4.289, "c": 10.311}, "sites": [["Ac", "1a", 0, 0, 0], ["Ac", "2h", 0.5, 0.5, 0.2523], ["O", "4i", 0, 0.5, 0.1491], ["At", "1b", 0, 0, 0.5]], "relaxed_in": "r²SCAN", "starting_structure": "a guess, made by putting other elements into another crystal's structure, with its cell estimated from like compounds, by learned potentials and a fit to DFT's volumes"}, "values": {"refractive_index_at_long_wavelengths": 2.1, "electronic_permittivity": 4.41, "refractive_index_at_589_nm": 2.18, "refractive_index_at_589_nm_by_polarisation": {"across c": 2.21, "along c": 2.1}, "birefringence_at_long_wavelengths": 0.079, "birefringence_at_589_nm": 0.107, "abbe_number": 19, "onset_of_direct_absorption_at_1_per_μm_eV": 3.19, "onset_above_band_gap_eV": 0.02, "onset_of_direct_absorption_at_10_per_μm_eV": 4.43, "direct_absorption_at_589_nm_per_μm": 0, "efficiency_of_an_ideal_solar_cell_0.5_μm_thick_by_direct_absorption_percent": 2.7}, "ground_state": {"method": "r²SCAN", "program": "dft", "energy_above_hull_meV_per_atom": 0, "magnetic_order": "none"}, "notes_on_the_results": {"notes": ["Every transition is moved up by 0.50 eV, which without the coupling would make the least direct gap 3.66 eV, as in HSE06. The coupling narrows r²SCAN's least direct gap by 0.46 eV, to 2.69 eV, which the shift makes 3.19 eV. It narrows r²SCAN's band gap by 0.33 eV, and the same change turns the 3.50 eV in HSE06 into 3.17 eV.", "Some polarisation reaches 1 per μm at 3.19 eV, and at 3.97 eV all of them do, a spread of 0.78 eV. By axis, it is first reached at 3.19 eV across c and 3.97 eV along c.", "Up to 10 eV, the mean ε₂, smoothed by 0.1 eV, has peaks of 6.3 at 6.5 eV and 5.5 at 9.6 eV.", "Sunlight (AM1.5G) offers 1.1 mA/cm² above the band gap of 3.17 eV, of which a film 500 nm thick on a mirror, with no reflection at its front, absorbs 1.0. With only the radiative loss of a perfect absorber with that gap, a film's efficiency would be 2.7%.", "Without the coupling, by the same functional and shift, absorption would reach 1 per μm at 3.71 eV, which is 0.21 eV above its band gap of 3.50 eV; the spread between polarisations would be 0.68 eV; the index at 589 nm would be 2.14; the Abbe number would be 23.8; a film's efficiency would be 0.5%.", "HSE06's own gap with the coupling is 2.84 eV, where this spectrum takes 3.17."]}, "run_times": {"this_property": ["r²SCAN single point (8 atoms, 64 k-points): 7 s on 4 vCPUs (Intel Xeon).", "HSE06 single point with band energies (8 atoms, 64 k-points, bands at 1 k-point): 10 s on 16 vCPUs (AMD EPYC).", "r²SCAN+SOC single point with band energies (8 atoms, 64 k-points, with a search for the band edges over many further k-points): 90 s on 16 vCPUs (Intel Xeon).", "r²SCAN+SOC single point with independent-particle optics (8 atoms, 72 k-points, 9,000-point k-mesh for the optics, 144 empty bands): 33 min on 32 vCPUs (Intel Xeon).", "r²SCAN single point with independent-particle optics (8 atoms, 72 k-points, 9,000-point k-mesh for the optics, 72 empty bands): 3.2 min on 16 vCPUs (Intel Xeon).", "r²SCAN single point with independent-particle optics (8 atoms, 100 k-points, 72 empty bands, k·p interpolation between the k-points): 4.0 min on 4 vCPUs (Intel Xeon).", "Together these used 19 vCPU-hours."]}}